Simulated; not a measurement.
{"formula": "Zr3Rh", "space_group": "P4/mmm", "property": "relaxed structure and formation energy", "method": {"name": "r²SCAN", "program": "dft", "known_error": "On alloys and other crystals with few anions or none in our tests, it missed measured formation enthalpies by 0.05 eV per atom and volumes by 1.5% on average. Its competing phases and elements may have used any of our builds. Put on one zero, their energies agreed within 0.13 meV per atom in nine of ten, but about one magnetic run in fifty ended in another state."}, "notes": ["A learned potential took the relaxation's first steps, and DFT finished it. No distortion of lower symmetry was looked for, except any that an order of spins or orbitals brings, so the crystal may be unstable against one.", "The hull is built from a list of measured and predicted phases of these elements, in the same method. Most of those were relaxed by a learned potential and then loosely by DFT, which in a few left the potential's cell as it was.", "In our tests the cohesive energies of 22 transition metals missed by 0.4 eV per atom on average, and a compound carries its elements' errors in proportion.", "The states at the Fermi level are averaged over about 0.1 eV.", "A label such as Zr1 counts that element's sites, in the structure's order.", "The formation energy is relative to ω-Zr (lower in r²SCAN than its usual form) and fcc Rh."], "structure": {"cell": {"a": 3.316, "c": 7.366}, "sites": [["Zr", "1a", 0, 0, 0], ["Zr", "2h", 0.5, 0.5, 0.282], ["Rh", "1b", 0, 0, 0.5]], "relaxed_in": "r²SCAN", "before_relaxation": {"source": "a calculated one from the Alexandria database", "space_group": "P4/mmm", "cell": {"a": 3.331, "c": 7.371}, "sites": [["Zr", "1a", 0, 0, 0], ["Zr", "2h", 0.5, 0.5, 0.2811], ["Rh", "1b", 0, 0, 0.5]]}}, "values": {"formation_energy_eV_per_atom": -0.423, "energy_above_hull_meV_per_atom": 21, "cohesive_energy_eV_per_atom": 6.05, "band_gap_eV": 0.0, "states_at_fermi_level_per_eV_per_atom": 0.96, "unenhanced_sommerfeld_coefficient_mJ_per_K2_per_mol_of_atoms": 2.26, "density_g_per_cm3": 7.72, "volume_Å3_per_atom": 20.25, "magnetic_order": "none", "dimensions_of_bonding": 3, "is_polar": false, "nearest_neighbours_Å": {"Zr–Rh": 2.84, "Zr–Zr": 3.13}, "neighbours": {"Zr1": "12 Zr (8 at 3.13 and 4 at 3.32 Å)", "Zr2": "4 Rh at 2.84 Å and 9 Zr (4 at 3.13, 1 at 3.21 and 4 at 3.32 Å)", "Rh": "8 Zr at 2.84 Å and 4 Rh at 3.32 Å"}, "lowest_mixture_of_other_formulas": [{"formula": "Zr7Rh3", "space_group": "P6_3mc", "share_of_atoms": 0.833, "formation_energy_eV_per_atom": -0.532, "structure_is_from": "Alexandria"}, {"formula": "Zr", "share_of_atoms": 0.167}], "energy_above_that_mixture_meV_per_atom": 20}, "measured": ["Measured on Zr75Rh25 (amorphous): Sommerfeld coefficient 5.1 mJ/(K²·mol of atoms) (low-temperature heat capacity).", "Measured on Zr75Rh25 (phase not stated): band gap 0 eV (a metal, no gap).", "Measured on Zr3Rh (amorphous): density 7.53 g/cm³ (melt-spun metallic glass, nominal composition).", "Measured on Zr3Rh (amorphous): density 7.5 g/cm³ (melt-spun metallic glass, nominal composition).", "Measured on Zr3Rh (amorphous): density 7.56 g/cm³ (melt-spun metallic glass, nominal composition)."], "notes_on_the_results": {"notes": ["The crystal lies 21 meV per atom above another structure of this formula, one built by analogy in space group Cmcm. That structure has a formation energy of −0.445 eV per atom and 20.9 Å³ per atom, and is listed with 8 atoms in its primitive cell. On its own mesh of k-points, that structure's gap is zero in r²SCAN.", "No lower state came from starting with parallel or opposed spins."]}, "run_times": {"relaxation_and_ground_state": ["The learned potential PET-MAD, first guess at the structure, which DFT may not use (4 atoms): 19 s on 4 vCPUs (AMD EPYC).", "r²SCAN single point, 17 runs: from 6 s (4 atoms, 384 k-points, light settings) to 24 s (4 atoms, 384 k-points, spin-polarised, light settings) on 4 vCPUs (Intel Xeon), summing to 4.2 min.", "r²SCAN relaxation (4 atoms, 486 k-points, 5 steps): 9 s on 4 vCPUs (Intel Xeon).", "r²SCAN relaxation (4 atoms, 2,700 k-points, 5 steps): 7 s on 16 vCPUs (AMD EPYC).", "r²SCAN single point with band energies (4 atoms, 576 k-points, bands at 228 k-points): 15 s on 4 vCPUs (Intel Xeon).", "Together these used 22 vCPU-minutes."]}}